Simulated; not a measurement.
{"formula": "Ac3InO6", "space_group": "Cmc2_1", "property": "Bader charges", "method": {"name": "r²SCAN, with Bader's analysis of the density", "program": "our DFT code", "known_error": "In our tests on over 100 crystals, our DFT code's and VASP's mean charges of an element differed by 0.01 e in the median, and by about 0.3 e at most, in perchlorates, where our DFT code's match a calculation with all the electrons."}, "notes": ["Sites are numbered by element in the order of the structure's list, and are given only where an element's atoms differ by 0.05 e or more.", "A Bader charge is not an oxidation state: in a salt it's usually smaller, and in an alloy it also counts how the atoms share the space.", "Our own script averages the atoms' charges, and gives any maximum of the density on a bond between two like atoms of a non-metal or metalloid to those atoms.", "The values leave out spin–orbit coupling.", "The remaining notes are on the crystal's structure and ground state.", "The gap in r²SCAN is typically 20 to 30% too narrow, by our tests.", "With spin–orbit coupling a gap in r²SCAN is usually too narrow, so it needn't be nearer the real one than the gap without."], "caution": "The crystal's structure or ground state is in some doubt; see the notes after the results.", "structure": {"cell": {"a": 9.8, "b": 12.321, "c": 6.006}, "sites": [["In", "4a", 0, 0.1877, 0], ["Ac", "4a", 0, 0.3955, 0.433], ["Ac", "8b", 0.1952, 0.1071, 0.471], ["O", "4a", 0, 0.0357, 0.1507], ["O", "4a", 0, 0.2163, 0.665], ["O", "8b", 0.1563, 0.2619, 0.1808], ["O", "8b", 0.1588, 0.4882, 0.704]], "relaxed_in": "r²SCAN", "starting_structure": "a calculated one from the Alexandria database"}, "values": {"mean_charges_e": {"In": 1.73, "Ac": 2.26, "O": -1.42}, "charges_of_unlike_sites_e": {"O1": -1.38, "O2": -1.38, "O3": -1.41, "O4": -1.46}, "mean_basin_volumes_Å3": {"In": 16.2, "Ac": 22.2, "O": 16.4}}, "ground_state": {"method": "r²SCAN", "program": "our DFT code", "energy_above_hull_meV_per_atom": 30, "magnetic_order": "none"}, "notes_on_the_results": {"notes": ["The remaining notes are on the crystal's structure and ground state.", "Learned potentials relaxed some other structures of this formula and put them higher, and DFT didn't calculate them, so one may still be lower."]}, "run_times": {"this_property": ["Our DFT code, r²SCAN single point with Bader charges (20 atoms, 96 k-points): 2.1 min on 4 vCPUs (Intel Xeon)."]}}